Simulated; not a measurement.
{"title": "Electromigration barriers: the Al adatom on OsAl(111)", "crystal": {"formula": "OsAl", "structure": "CsCl type", "space group": "Pm-3m (221)", "r²SCAN conventional cell's edges in Å, and its angles": [2.998, 2.998, 2.998, 90.0, 90.0, 90.0]}, "face": "An ideal cut, bare and relaxed, with no search for a reconstruction or segregation. It has Al outermost. Of this plane's 2 ideal cuts it's the lowest in r²SCAN, at the exact composition. Those cuts are all between whole layers. A face with only part of its top layer wasn't among them, and can be lower.", "method": "Plane-wave PAW DFT, in a periodic slab of 99 atoms, 8.6 Å thick, with its lowest layers held, about 15 Å of vacuum and a dipole correction, at the perfect crystal's lattice at 0 K, with no spin–orbit coupling or zero-point energy. The learned potential PET-MAD proposed the starting structures, and gives none of the values. Structures and vibrations are r²SCAN's, without spin, with 0.25 eV of Gaussian smearing and k-points about 0.25 Å⁻¹ apart. Energies are single points on an interpolated mesh that is twice as fine, extrapolated from 0.15 eV of smearing to none, each with a search for lower electronic and magnetic states at 0.29 Å⁻¹. PBEsol and RPBE take those structures, scaled to their own volumes of the crystal. The smooth cutoff's middle is 540 eV in r²SCAN and 360 eV in the others.", "lab_check": "This method missed its lab check. The main method differed from 11 measured barriers of a metal's own adatom, on faces of Al, Cu, Ir, Rh and W, by 22% on average (9 too high), and gave no value for 1 more. Our limit for passing is 20%. Vacancies, formation energies and compounds' faces are unchecked.", "our_tests": "In r²SCAN, on pure metals, larger slabs moved 47 defects' easiest barriers on average by 5% of their mean size (0.29 eV at most, and 8 by over 10%), their formation energies by 10% (0.22 eV, and 22), and 39 activation energies by 4% (0.28 eV, and 7). Denser k-points moved barriers and activation energies by under 1% on average, and δD's prefactor by up to twofold. Compounds' faces weren't tested so. A search can miss a lower form or route. ", "about": "As this defect travels it carries 1 Al atom with it. A migration barrier is the highest saddle of the lowest route found on which the defect advances without end, over the lowest form that has the same atoms, which needn't lie on that route. How much it carries depends on its number too, so the activation energy adds its formation energy, with atoms taken from or given to the bulk. That is an effective energy at 300 °C, with the chemical potentials that the bulk's single defects set at the exact composition. δD is its number per area in equilibrium, with its vibrations' entropy, times its diffusion coefficient and an atom's volume, on a terrace with no steps or thermal expansion. Neither δD nor the activation energy is given where it forms for under 0.15 eV in this slab, since a face with so cheap a defect wouldn't stay as it was cut. Rates are from classical harmonic transition-state theory, with the forms in equilibrium with each other, and are poor for barriers under about 0.15 eV. All methods use r²SCAN's vibrations of all the free atoms, in which any mode under 0.7 THz counts as that, but for a saddle's unstable one. Diffusion is that of a walk on the listed hops. A hop with no prefactor of its own takes that of r²SCAN's limiting one, and a form with no vibrations of its own takes the entropy of r²SCAN's lowest. The walk's count of parallel paths can be threefold off. The temperatures stand for a working chip, an accelerated test and the hottest step in making its wiring, at zero pressure. The current's force isn't calculated here. Lengths are in Å, volumes in Å³, charges in e and moments in μB. Bader charges are rough, and are left out where the program found their basins unstable.", "search": {"about": "The potential tried the extra atom's hops, alone and in exchange with a neighbour. The defect could have at most two further misplaced atoms or empty sites, within about 5 Å, and no deeper than 1.6 Å. That width left out its displaced neighbours. It sought no saddle over 7 eV. r²SCAN screened the likely hops by single points, and refined the lowest routes by climbing-image elastic bands.", "on the potential": {"forms": 4, "elastic bands": 12}, "in r²SCAN": {"single points": 4, "relaxations": 1, "elastic bands": 1}}, "supercell": [[-6.359, 11.0141, 0.0], [-12.718, 0.0, 0.0], [0.0, 0.0, 24.0]], "top layers of the clean face, in r²SCAN": {"Al": {"mean Bader charge": 1.61}, "Os": {"mean Bader charge": -2.76}}, "forms, with energies over each method's lowest": [{"form": 1, "energy, eV": {"r²SCAN": 0.0, "PBEsol": 0.0, "RPBE": 0.0}, "in r²SCAN": {"parts": [{"part": "Al adatom", "height over the top": 0.66, "straight beneath": "Al, 2.5 down", "neighbours": {"Al": "1 at 2.55, 3 at 2.67", "Os": "3 at 2.71"}}], "structure": {"elements, in order": "Al27Os18Al28Os27", "positions": [[-8.4787, 9.7903, 6.5], [-10.5983, 8.5665, 8.2307], [-12.718, 7.3427, 9.9614], [-6.359, 6.119, 6.5], [-8.4787, 4.8952, 8.2307], [-10.5983, 3.6714, 9.9614], [-16.9573, 9.7903, 6.5], [-6.359, 8.5665, 8.2307], [-8.4787, 7.3427, 9.9614], [-4.2393, 2.4476, 6.5], [-6.359, 1.2238, 8.2307], [-8.4787, 0.0, 9.9614], [-14.8377, 6.119, 6.5], [-4.2393, 4.8952, 8.2307], [-6.359, 3.6714, 9.9614], [-12.718, 9.7903, 6.5], [-14.8377, 8.5665, 8.2307], [-4.2393, 7.3427, 9.9614], [-12.718, 2.4476, 6.5], [-2.1197, 1.2238, 8.2307], [-4.2393, 0.0, 9.9614], [-10.5983, 6.119, 6.5], [-12.718, 4.8952, 8.2307], [-2.1197, 3.6714, 9.9614], [-8.4787, 2.4476, 6.5], [-10.5983, 1.2238, 8.2307], [0.0, 0.0, 9.9614], [-12.718, 7.3427, 7.3654], [-8.4787, 9.7903, 9.0961], [-10.5983, 3.6714, 7.3654], [-6.359, 6.119, 9.0961], [-8.4787, 7.3427, 7.3654], [-16.9573, 9.7903, 9.0961], [-8.4787, 0.0, 7.3654], [-4.2393, 2.4476, 9.0961], [-6.359, 3.6714, 7.3654], [-14.8377, 6.119, 9.0961], [-4.2393, 7.3427, 7.3654], [-12.718, 9.7903, 9.0961], [-4.2393, 0.0, 7.3654], [-12.718, 2.4476, 9.0961], [-2.1197, 3.6714, 7.3654], [-10.5983, 6.119, 9.0961], [0.0, 0.0, 7.3654], [-8.4787, 2.4476, 9.0961], [-8.4709, 9.7855, 11.6774], [-10.5955, 8.5442, 13.4668], [-6.3587, 6.1282, 11.6776], [-8.4964, 4.9084, 13.4691], [-10.4652, 3.5967, 15.1244], [-16.9653, 9.7861, 11.6776], [-6.3591, 8.5665, 13.3757], [-8.5874, 7.2775, 15.0653], [-4.2457, 2.4441, 11.6645], [-6.3589, 1.2239, 13.34], [-8.5318, -0.0344, 15.0659], [-14.8262, 6.1123, 11.7016], [-4.221, 4.9092, 13.4672], [-6.3618, 3.7343, 15.0658], [-12.7178, 9.7977, 11.6646], [-14.84, 8.5446, 13.469], [-4.1276, 7.2811, 15.0652], [-12.7179, 2.4609, 11.7017], [-2.0991, 1.233, 13.4686], [-4.1835, -0.0289, 15.0658], [-10.6098, 6.1124, 11.7015], [-12.718, 4.8953, 13.1752], [-2.2513, 3.5941, 15.1245], [-8.4723, 2.4439, 11.6646], [-10.6194, 1.2326, 13.4671], [-0.0023, 0.1276, 15.0652], [-12.7178, 4.8954, 15.722], [-12.7191, 7.4959, 15.1246], [-10.5928, 8.5647, 10.8272], [-12.7181, 7.3688, 12.5332], [-8.4415, 9.768, 14.2522], [-8.4774, 4.9009, 10.8277], [-10.5755, 3.6585, 12.5333], [-6.3579, 6.1626, 14.2526], [-6.359, 8.5666, 10.8108], [-8.4941, 7.3333, 12.5182], [-16.9956, 9.7693, 14.2524], [-6.359, 1.2238, 10.7919], [-8.4989, -0.0118, 12.5169], [-4.2798, 2.4258, 14.231], [-4.2405, 4.9009, 10.8273], [-6.359, 3.6951, 12.5169], [-14.7332, 6.0585, 14.3428], [-14.8432, 8.5648, 10.8277], [-4.2234, 7.3342, 12.5182], [-12.7166, 9.8369, 14.2311], [-2.1152, 1.2199, 10.8276], [-4.2187, -0.0115, 12.5168], [-12.7172, 2.5684, 14.3429], [-12.718, 4.8952, 10.7381], [-2.1423, 3.6584, 12.5331], [-10.7028, 6.0597, 14.3425], [-10.6027, 1.2201, 10.8273], [-0.0004, 0.0181, 12.5183], [-8.4392, 2.4233, 14.2311]]}}}], "hops, with energies likewise": [{"hop": 1, "from form": 1, "to form": 1, "moves": ["Al goes 2.45 Å, from Al's site to off the sites", "Al goes 2.45 Å, from off the sites to Al's site"], "saddle, eV": {"r²SCAN": 0.98, "PBEsol": 0.93, "RPBE": 0.85}, "r²SCAN Vineyard prefactor from form 1, THz": 4.0}], "directions": {"in any direction": {"the hops in one period of r²SCAN's route, each in some orientation and sense": [1], "limiting hop": {"r²SCAN": 1, "PBEsol": 1, "RPBE": 1}, "migration barrier, eV": {"r²SCAN": 0.98, "PBEsol": 0.93, "RPBE": 0.85, "spread": "0.13 eV, or 14% of their mean size"}, "rates": {"r²SCAN unstable mode, i THz": 2.8, "r²SCAN Vineyard prefactor from form 1, in the fixed cell, THz": 4.0, "log10 of the passages over one such saddle each way, per second, over the number of defects in the lowest form": {"100 °C": {"r²SCAN": -0.6, "PBEsol": 0.0, "RPBE": 1.2, "spread": 1.8}, "300 °C": {"r²SCAN": 4.0, "PBEsol": 4.4, "RPBE": 5.2, "spread": 1.2}, "400 °C": {"r²SCAN": 5.3, "PBEsol": 5.6, "RPBE": 6.3, "spread": 1.0}}}, "log10 of the defect's own diffusion coefficient at 300 °C, in cm²/s": {"r²SCAN": -10.6, "PBEsol": -10.2, "RPBE": -9.4}, "limiting saddle, in r²SCAN": {"moving atoms": [{"element": "Al", "off the straight line": 0.15, "neighbours": {"Os": "1 at 2.47, 1 at 2.54", "Al": "1 at 2.56, 1 at 2.78, 1 at 2.96, 1 at 3.06"}, "Bader charge": 1.38}, {"element": "Al", "off the straight line": 0.15, "neighbours": {"Os": "1 at 2.47, 1 at 2.54", "Al": "1 at 2.56, 1 at 2.78, 1 at 2.96, 1 at 3.06"}, "Bader charge": 1.38}], "structure": {"elements, in order": "Al27Os18Al28Os27", "positions": [[-8.4787, 9.7903, 6.5], [-10.5983, 8.5665, 8.2307], [-12.718, 7.3427, 9.9614], [-6.359, 6.119, 6.5], [-8.4787, 4.8952, 8.2307], [-10.5983, 3.6714, 9.9614], [-16.9573, 9.7903, 6.5], [-6.359, 8.5665, 8.2307], [-8.4787, 7.3427, 9.9614], [-4.2393, 2.4476, 6.5], [-6.359, 1.2238, 8.2307], [-8.4787, 0.0, 9.9614], [-14.8377, 6.119, 6.5], [-4.2393, 4.8952, 8.2307], [-6.359, 3.6714, 9.9614], [-12.718, 9.7903, 6.5], [-14.8377, 8.5665, 8.2307], [-4.2393, 7.3427, 9.9614], [-12.718, 2.4476, 6.5], [-2.1197, 1.2238, 8.2307], [-4.2393, 0.0, 9.9614], [-10.5983, 6.119, 6.5], [-12.718, 4.8952, 8.2307], [-2.1197, 3.6714, 9.9614], [-8.4787, 2.4476, 6.5], [-10.5983, 1.2238, 8.2307], [0.0, 0.0, 9.9614], [-12.718, 7.3427, 7.3654], [-8.4787, 9.7903, 9.0961], [-10.5983, 3.6714, 7.3654], [-6.359, 6.119, 9.0961], [-8.4787, 7.3427, 7.3654], [-16.9573, 9.7903, 9.0961], [-8.4787, 0.0, 7.3654], [-4.2393, 2.4476, 9.0961], [-6.359, 3.6714, 7.3654], [-14.8377, 6.119, 9.0961], [-4.2393, 7.3427, 7.3654], [-12.718, 9.7903, 9.0961], [-4.2393, 0.0, 7.3654], [-12.718, 2.4476, 9.0961], [-2.1197, 3.6714, 7.3654], [-10.5983, 6.119, 9.0961], [0.0, 0.0, 7.3654], [-8.4787, 2.4476, 9.0961], [-8.4804, 9.7873, 11.6762], [-10.5972, 8.5742, 13.4189], [-6.3659, 6.1149, 11.6819], [-8.4813, 4.8935, 13.4296], [-10.5045, 2.1215, 15.6405], [-16.9541, 9.7921, 11.6757], [-6.3602, 8.552, 13.4203], [-8.5072, 7.329, 15.0701], [-4.2427, 2.4475, 11.6762], [-6.3518, 1.2208, 13.419], [-8.5183, -0.0028, 15.0868], [-14.8345, 6.1208, 11.6758], [-4.2525, 4.9013, 13.4202], [-6.3852, 3.6533, 15.0701], [-12.7082, 9.7959, 11.6713], [-14.8531, 8.5575, 13.4107], [-4.2407, 7.342, 15.0618], [-12.7012, 2.4572, 11.7074], [-2.0931, 1.239, 13.4442], [-4.2562, -0.0097, 15.0517], [-10.606, 6.1, 11.6658], [-12.7655, 4.9155, 13.2599], [-2.0732, 3.709, 15.0867], [-8.499, 2.4504, 11.6659], [-10.6044, 1.1725, 13.2599], [0.0558, 0.0212, 15.0866], [-11.8938, 4.5277, 15.6405], [-12.7402, 7.3095, 15.0868], [-10.595, 8.5662, 10.8145], [-12.7202, 7.3628, 12.5192], [-8.4628, 9.7952, 14.2575], [-8.4737, 4.898, 10.8124], [-10.584, 3.6797, 12.6537], [-6.3712, 6.1118, 14.2626], [-6.3588, 8.5623, 10.8173], [-8.4903, 7.3355, 12.5147], [-16.9603, 9.7812, 14.2651], [-6.3576, 1.2268, 10.8145], [-8.4623, -0.012, 12.5192], [-4.2271, 2.4588, 14.2575], [-4.2429, 4.8974, 10.8173], [-6.371, 3.6647, 12.5147], [-14.8471, 6.1209, 14.2652], [-14.8379, 8.5664, 10.813], [-4.2457, 7.339, 12.5059], [-12.7378, 9.7787, 14.2504], [-2.1137, 1.2272, 10.8265], [-4.2271, 0.007, 12.5165], [-12.6751, 2.4723, 14.3765], [-12.7187, 4.8892, 10.7679], [-2.13, 3.6647, 12.5284], [-10.6307, 6.1437, 14.2643], [-10.6038, 1.2262, 10.7678], [-0.0109, -0.0057, 12.5284], [-8.4734, 2.407, 14.2644]]}}}}, "for reference, copper's adatom on (111), calculated alike": {"migration barrier, eV": {"r²SCAN": 0.05, "PBEsol": 0.05, "RPBE": 0.05}, "activation energy, with its formation, eV": {"r²SCAN": 0.94, "PBEsol": 0.99, "RPBE": 0.75}}, "doubts": ["In r²SCAN the Al vacancy on (111) forms for under 0.15 eV, so in equilibrium this face wouldn't stay as it was cut.", "In r²SCAN the Os vacancy on (111) forms for under 0.15 eV, so in equilibrium this face wouldn't stay as it was cut.", "Some of these results are doubtful; see the notes after them."], "notes_on_the_results": {"doubts": ["In r²SCAN the Al adatom on (111) forms for under 0.15 eV, so in equilibrium this face wouldn't stay as it was cut.", "In r²SCAN the Os adatom on (111) forms for under 0.15 eV, so in equilibrium this face wouldn't stay as it was cut.", "Among the single defects, which set the chemical potentials: The search found other magnetic states, lower by up to 0.22 eV in r²SCAN and 0.08 eV in RPBE. Their energies are used, but their structures weren't relaxed again. r²SCAN tends to overstate metals' magnetism."]}, "run_times": ["r²SCAN relaxation of the crystal, and its stresses in each functional, in the DFT code (2 atoms): 35 s on 16 vCPUs (AMD EPYC).", "r²SCAN relaxation of the clean face in the DFT code (11 atoms): 6 s on 16 vCPUs (AMD EPYC).", "r²SCAN relaxation (99 atoms): 12 s on one H100.", "r²SCAN single point, with a search for lower electronic states, in the DFT code, 3 runs (99 to 100 atoms): 580 to 1,472 s each on 16 vCPUs (AMD EPYC, Intel Xeon).", "PBEsol single point, with a search for lower electronic states, in the DFT code (99 atoms): 150 s on 16 vCPUs (Intel Xeon).", "RPBE single point, with a search for lower electronic states, in the DFT code, 2 runs (99 to 100 atoms): 177 to 536 s each on 16 vCPUs (Intel Xeon).", "r²SCAN vibrations in the DFT code (99 atoms): 677 s on 16 vCPUs (Intel Xeon).", "search for forms and paths on a learned potential (100 atoms): 357 s on 16 vCPUs (AMD EPYC).", "r²SCAN single points on proposed structures in the DFT code (100 atoms): 217 s on 16 vCPUs (Intel Xeon).", "r²SCAN relaxation (100 atoms): 45 s on 16 vCPUs (AMD EPYC).", "r²SCAN climbing-image elastic band in the DFT code (100 atoms): 31 s on one H100.", "PBEsol single point, with a search for lower electronic states, in the DFT code, 2 runs (100 atoms): 18 to 22 s each on one H100.", "r²SCAN vibrations, for some of the atoms, in the DFT code, 5 runs (100 atoms): 91 to 125 s each on one H100.", "RPBE single point, with a search for lower electronic states, in the DFT code (100 atoms): 21 s on one H100."]}